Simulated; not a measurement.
{"formula": "NbFeNiRu", "space_group": "Pmmm", "property": "plasma frequency and Fermi velocity", "method": {"name": "r²SCAN", "program": "The DFT code and BoltzTraP2 26.3.1", "known_error": "In our tests on 28 metals, its plasma frequencies missed the measured ones by 13% in the median and were mostly too high, most of all in the magnets Fe and FeSn, at 1.7 and 2.6 times the measured."}, "notes": ["BoltzTraP2 interpolated the bands from 595 irreducible k-points. The sums over the Fermi surface are at 300 K, without spin–orbit coupling. The plasma frequency is Drude's, unscreened. All electrons are taken to have one mean free path λ, which isn't calculated. Correlations that make electrons heavier are left out.", "These are the figures of the magnetic order that is given, and can change much with that order.", "The remaining notes are on the crystal's structure and ground state.", "r²SCAN puts the magnetic metals Cr, Fe and Co too low in energy beside many of their compounds, so one that has been made can seem unstable, most of all where that element is among its competing phases.", "r²SCAN can give a metal moments that are too large, or that the real one lacks, and can choose the wrong order."], "values": {"plasma_frequency_eV": 4.91, "rms_fermi_velocity_1e5_m_per_s": 4.99, "resistivity_times_mean_free_path_1e-16_ohm_m2": 10.9, "lowest_plasma_frequency_eV": 4.61, "highest_plasma_frequency_eV": 5.11, "resistivity_times_mean_free_path_along_best_axis_1e-16_ohm_m2": 9.99, "resistivity_times_mean_free_path_along_worst_axis_1e-16_ohm_m2": 12.6, "spin_polarisation_of_current_percent": -40}, "structure": {"cell": {"a": 3.628, "b": 3.763, "c": 3.912}, "sites": [["Nb", "1a", 0, 0, 0], ["Fe", "1g", 0, 0.5, 0.5], ["Ni", "1d", 0.5, 0, 0.5], ["Ru", "1f", 0.5, 0.5, 0]], "relaxed_in": "r²SCAN", "starting_structure": "a calculated one from the Alexandria database"}, "ground_state": {"method": "r²SCAN", "program": "dft", "energy_above_hull_meV_per_atom": 70, "magnetic_order": "ferromagnetic"}, "notes_on_the_results": {"notes": ["The plasma frequency is 5.11 eV along a, 4.99 along c and 4.61 along b, with a root mean square of 4.91.", "The resistivity times λ is 9.99 × 10⁻¹⁶ Ω m² along a, 10.4 along c and 12.6 along b, with a harmonic mean of 10.9.", "The mean plasma frequency is 2.69 eV for the majority spin and 4.11 eV for the minority spin, which add in squares. In these sums the two spins have 0.11 and 0.38 states per eV and atom, with root-mean-square velocities of 5.75 and 4.74 × 10⁵ m/s. With one relaxation time, the current's spin polarisation is 40%, in favour of the minority spin."]}, "run_times": {"this_property": ["r²SCAN single point with band energies, 3 runs (4 atoms, 3,744 k-points, spin-polarised): from 18 s (bands at 225 k-points) to 19 s (bands at 320 k-points) on 16 vCPUs (AMD EPYC), summing to 55 s.", "BoltzTraP2, band interpolation and Boltzmann transport, 2 runs (4 atoms): 13 s (10 bands, 225 irreducible k-points) and 13 s (11 bands, 595 irreducible k-points) on 4 vCPUs (AMD EPYC).", "Together these used 16 vCPU-minutes."]}}